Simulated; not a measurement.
{"formula": "TlHoS2", "space_group": "R-3m", "property": "Seebeck coefficient against doping and temperature", "of": {"carriers": "holes"}, "method": {"name": "Boltzmann equation at a constant relaxation time, on r²SCAN's bands with spin–orbit coupling and without rVV10", "program": "VASP 6.6.1 and BoltzTraP2 26.3.1", "known_error": "In our only tests with gaps over 1 eV in r²SCAN, on three oxides and TiCoSb, whose gaps reach 2.2 eV, it fell short of all 14 measured coefficients, typically by a third."}, "notes": ["The bands are VASP's, with its own PAW files, since our DFT code can't give spin–orbit coupling with the PAW files that we made to hold 4f in the core. So their gap without the coupling can differ from the ground state's.", "BoltzTraP2 interpolated the bands from 185 k-points that symmetry leaves distinct, and misses further points near the edges by about 1 meV.", "Each mass is that of one parabolic band with as many holes and the same conductivity or Seebeck coefficient.", "The values without an axis are for grains of all orientations side by side.", "While one sign of carrier conducts, the coefficient depends on how the relaxation time changes with energy, and not on its length. The second set of values has scattering in proportion to the density of states, which in doped crystals missed measurements by more, nearly always falling short, and sometimes had the wrong sign.", "The highest power factor is sought among the dopings of 10¹⁷ to 10²¹ per cm³ that give the coefficient the carriers' own sign, and leave the Fermi level within 0.5 eV of the gap.", "Doping only moves the Fermi level in the static crystal's bands, which is crude at 10²¹ per cm³. Phonon drag and polarons are left out, and whether the crystal can be so doped or so heated isn't calculated.", "The remaining notes are on the crystal's structure and ground state.", "Ho is calculated as trivalent, with its 4f electrons held in the core, so their moment and levels are left out. Its PAW file is pslibrary's, regenerated with an added f projector that was set by agreement with VASP.", "The gap in r²SCAN+rVV10 is typically 20 to 30% too narrow, by our tests.", "With spin–orbit coupling a gap in r²SCAN+rVV10 is usually too narrow, so it needn't be nearer the real one than the gap without.", "The ground state's values with spin–orbit coupling are our DFT code's without it, plus the changes that VASP finds in r²SCAN, since our DFT code can't add it with our PAW files that hold 4f electrons in the core."], "caution": "Some of these results are doubtful; see the notes after them.", "values": {"net_doping_per_cm3": [1e+18, 1e+19, 1e+20, 1e+21], "seebeck_coefficient_microvolt_per_K": {"300 K": [376, 188, 58, null], "600 K": [468, 274, 110, null], "900 K": [526, 330, 153, null]}, "seebeck_coefficient_with_scattering_by_density_of_states_microvolt_per_K": {"300 K": [324, 143, 30, null], "600 K": [413, 221, 65, null], "900 K": [465, 270, 97, null]}, "seebeck_coefficient_by_axis_microvolt_per_K": {"a": {"300 K": [378, 191, 61, null], "600 K": [474, 280, 116, null], "900 K": [534, 338, 162, null]}, "c": {"300 K": [374, 186, 56, null], "600 K": [465, 270, 105, null], "900 K": [520, 324, 146, null]}}, "conductivity_over_relaxation_time_1e18_per_ohm_m_s": {"300 K": [0.079, 0.77, 6.8, null], "600 K": [0.073, 0.72, 6.5, null], "900 K": [0.068, 0.67, 6.2, null]}, "conductivity_over_relaxation_time_by_axis_1e18_per_ohm_m_s": {"a": {"300 K": [0.046, 0.45, 4.2, null], "600 K": [0.044, 0.44, 4.1, null], "900 K": [0.042, 0.42, 4.0, null]}, "c": {"300 K": [0.14, 1.4, 12, null], "600 K": [0.13, 1.3, 11, null], "900 K": [0.12, 1.2, 11, null]}}, "undoped_seebeck_coefficient_microvolt_per_K": {"900 K": 367}, "undoped_seebeck_coefficient_with_scattering_by_density_of_states_microvolt_per_K": {"900 K": 859}, "undoped_seebeck_coefficient_by_axis_microvolt_per_K": {"a": {"900 K": 175}, "c": {"900 K": 539}}, "undoped_conductivity_over_relaxation_time_1e18_per_ohm_m_s": {"900 K": 0.00045}, "undoped_conductivity_over_relaxation_time_by_axis_1e18_per_ohm_m_s": {"a": {"900 K": 0.00032}, "c": {"900 K": 0.00072}}, "undoped_carriers_of_each_sign_per_cm3": {"900 K": 4800000000000000.0}, "fermi_level_below_the_valence_band_top_eV": {"300 K": [-0.05, 0.02, 0.18, null], "600 K": [-0.15, -0.03, 0.16, null], "900 K": [-0.28, -0.1, 0.13, null]}, "conductivity_mass_in_electron_masses": {"300 K": [0.36, 0.37, 0.42, null], "600 K": [0.39, 0.39, 0.43, null], "900 K": [0.42, 0.42, 0.45, null]}, "seebeck_mass_in_electron_masses": {"300 K": [0.4, 0.4, 0.42, null], "600 K": [0.41, 0.41, 0.43, null], "900 K": [0.43, 0.43, 0.45, null]}, "highest_power_factor_over_relaxation_time_1e10_W_per_m_K2_s": {"300 K": 2.9, "600 K": 8.0, "900 K": 15}, "doping_at_that_power_factor_per_cm3": {"300 K": 2e+19, "600 K": 7e+19, "900 K": 2e+20}, "seebeck_coefficient_at_that_power_factor_microvolt_per_K": {"300 K": 137, "600 K": 135, "900 K": 127}, "gap_of_these_bands_eV": 1.59}, "structure": {"cell": {"a": 3.963, "c": 22.383}, "sites": [["Tl", "3a", 0, 0, 0], ["Ho", "3b", 0, 0, 0.5], ["S", "6c", 0, 0, 0.233]], "relaxed_in": "r²SCAN+rVV10", "starting_structure": "a calculated one from the Materials Project"}, "ground_state": {"method": "r²SCAN+rVV10", "program": "our DFT code", "energy_above_hull_meV_per_atom": 0, "magnetic_order_without_4f_moments": "none"}, "notes_on_the_results": {"notes": ["The bands have a gap of 1.59 eV, against a gap of 1.71 eV without spin–orbit coupling. The 4f electrons of Ho are held in the core. That leaves out their moments, which would scatter the carriers, and their levels, which may lie in the gap and trap them.", "Within 0.3 eV of their top, the valence bands have maxima at the zone-boundary point k = (0, 0, 1.5) (one valley). Here k is in the reciprocal axes of the conventional cell. Valleys with a barrier of under 15 meV between them count as one.", "The undoped values hang on the gap, and the coefficient above all on the assumption that electrons and holes have the same relaxation time. At 900 K they hold only for a perfect crystal, since a real one's defects can outnumber so few carriers. At 900 K the coefficient can be tens of μV/K off, since the sums count no state over 18 kT from the Fermi level. At 300 and 600 K the gap is too wide for the sums to give them.", "A null Seebeck coefficient at one doping is where the Fermi level would lie over 0.5 eV beyond the gap, which wasn't calculated.", "The remaining notes are on the crystal's structure and ground state.", "The ground state's band edges weren't searched for again with spin–orbit coupling, so its gap with that may be too wide."]}, "run_times": {"this_property": ["VASP, r²SCAN single point, 2 runs (4 atoms): 25 s (49 k-points, light settings) and 69 s (242 k-points) on 4 vCPUs (AMD EPYC).", "VASP, r²SCAN single point with band energies (4 atoms, 100 k-points, bands at 138 k-points): 1.7 min on 4 vCPUs (AMD EPYC).", "VASP, r²SCAN+SOC single point with band energies, 4 runs (4 atoms, 100 k-points): from 2.8 min (bands at 3 k-points) to 16 min (bands at 127 k-points) on 4 vCPUs (AMD EPYC), summing to 33 min.", "BoltzTraP2, band interpolation and Boltzmann transport (4 atoms, 5 bands, 185 irreducible k-points): 12 s on 4 vCPUs (Intel Xeon).", "BoltzTraP2, band interpolation and search for valleys (4 atoms, 5 bands, 185 irreducible k-points): 11 s on 4 vCPUs (Intel Xeon).", "Together these used 2.5 vCPU-hours."]}}